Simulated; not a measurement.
{"formula": "MoCr4Al", "space_group": "F-43m", "property": "electric field gradients and quadrupole couplings", "method": {"name": "r²SCAN", "program": "dft", "known_error": "In our tests on 74 crystals, 83 quadrupole couplings of various elements lay typically 10% from the measured ones, and within 25% four times in five, though small ones can be far off."}, "notes": ["The gradients are for atoms at rest. Vzz is the tensor's principal value of largest size. A coupling is the size of eQVzz/h, for the isotope's tabulated quadrupole moment Q (Stone, IAEA, INDC(NDS)-0833, 2021).", "The remaining notes are on the crystal's structure and ground state.", "r²SCAN puts the magnetic metals Cr, Fe and Co too low in energy beside many of their compounds, so one that has been made can seem unstable, most of all where that element is among its competing phases."], "structure": {"cell": {"a": 6.724}, "sites": [["Mo", "4a", 0, 0, 0], ["Cr", "16e", 0.6248, 0.6248, 0.6248], ["Al", "4c", 0.25, 0.25, 0.25]], "relaxed_in": "r²SCAN", "starting_structure": "a calculated one from the Alexandria database"}, "values": {"sites": {"Mo": {"Vzz_1e21_V_per_m2": 0.0}, "Cr": {"Vzz_1e21_V_per_m2": -3.9, "asymmetry": 0.0, "Vzz_axis": "along ⟨111⟩", "isotope": "53Cr", "quadrupole_coupling_size_MHz": 14.1, "highest_NQR_line_MHz": 7.07}, "Al": {"Vzz_1e21_V_per_m2": 0.0}}}, "ground_state": {"method": "r²SCAN", "program": "dft", "energy_above_hull_meV_per_atom": 246, "magnetic_order": "none"}, "notes_on_the_results": {"notes": ["Among the atoms of Cr, Vzz lies along 4 different directions.", "By Löwdin's projections, Cr's d orbitals hold 5.25 electrons, and dxy + dx²−y² − (dxz + dyz)/2 − dz² is −0.14, with z along the axis of Vzz. These counts move charge from anions to cations, so they compare only between sites with like neighbours, and to about 0.03 electron. A positive imbalance makes Vzz more positive, but uneven p orbitals, which aren't counted, often outweigh it."]}, "run_times": {"this_property": ["r²SCAN single point with electric field gradients, 2 runs (6 atoms): 18 s (17×17×17 k-mesh) and 18 s (14×14×14 k-mesh) on 4 vCPUs (AMD EPYC).", "r²SCAN single point (6 atoms, 11×11×11 k-mesh): 10 s on 4 vCPUs (AMD EPYC).", "Together these used 3.1 vCPU-minutes."]}}